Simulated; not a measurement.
{"material": "amorphous LaAlO₃", "defect": "Y in place of La", "method": "These results are calculated by density functional theory, in the hybrid HSE06 unless a key names another functional. The film is modelled by 6 periodic cells, with no surface, which were chosen from 8 for a low energy and a wide gap. First the learned potential PET-MAD-S 1.6 quenched them from the melt at about 60 K/ps, with springs to keep hot anions from pairing. r²SCAN then aged each by keeping whichever of over 100 local disturbances lowered it, and r²SCAN+rVV10 relaxed it to zero stress. Plain r²SCAN then relaxed its atoms once more. Each site is a random La atom of a cell. The film only relaxes about the defect, and isn't melted or annealed with it, so an impurity that was there during growth may be bonded otherwise. Our plane-wave PAW DFT code relaxed each charge at fixed volume and spin, first in r²SCAN (500 eV) from distorted starts and from the neighbouring charges' structures, and then in HSE06 (450 eV) from the best of those, at the k-point (¼, ¼, ¼), with Γ too for the band edges. Spin–orbit coupling and zero-point motion are left out. Charged cells have Kumagai and Oba's correction, and vertical levels that of Gake et al., both in our own code, with the film's dielectric constants from perturbation theory in r²SCAN, at Γ in one to three of its cells.", "known_error": "In our tests, mostly on vacancies, H and main-group guests in oxides and nitrides, a site's thermodynamic level in HSE06 moved by 0.05 eV in VASP at the same structures (root mean square), by 0.2 in a cell four times as large, and by 0.2 with 60% more starts, which moved a mean of six sites by 0.1. Most hardly moved, and a few by 1 eV or more. Those starts moved HSE06's vertical levels by 0.4 eV, and formation energies in both HSE06 and r²SCAN by 0.2, apart from two sites in Si₃N₄. Where we compared them, HSE06's gaps of such cells lay from about 1.5 eV under measured ones (SiO₂ and AlN) to about 1 over (Nb₂O₅), so whether a level near an edge is in a real film's gap isn't settled.", "check_against_measurements": "In HSE06, eleven vertical levels in amorphous oxides were 0.9 eV from measured absorption, photoemission and detrapping energies (root mean square), which misses our bar of 0.6, though an absorption also has the attraction that these leave out. The error in a change was 1.2 eV, against 2.1 for predicting none. HSE06's thermodynamic levels in two silicate glasses failed against redox potentials in melts: under 80% of pairs were in order, and changes were worse than predicting none. A melt compensates each charge and these cells don't, and the errors follow the defect's charge, by about 1 eV for each unit.", "definitions": "A level is the Fermi level at which two relaxed charges are equal in energy, whatever barrier lies between them. A vertical level keeps the atoms of its first charge, and has no attraction between electron and hole. Each method's edges are its own highest filled and lowest empty levels of the same cell with nothing added. They can be tail states, and they and the film's own traps can lie on the miscoordinated atoms that a fast quench leaves. U is the level at which a charge gains an electron less that at which it loses one. It is given only at sites where every carrier is on or beside the defect, and the spin on the Y changes in both steps with no bond between anions made or broken, so its mean needn't be the difference of the mean levels. A carrier counts as spread if under about half of it lies in a sphere of 15 atoms' volume. So small a cell can't hold a shallow, hydrogen-like state. A state with no unpaired electron is spin-restricted. Each method has its own state of each charge, which is the lowest that it found, except that one with a spread carrier has to be 0.7 eV lower to count, and one with a carrier trapped elsewhere 0.5 eV. Charges that weren't tried can be lower, as the film itself can trap further carriers. A bond is any contact within 0.45 Å of the covalent radii's sum that no third atom bridges at over 80°. Formation energies have the Fermi level at the method's own valence edge, and exchange atoms with hcp Y and double hcp La. They leave out what the glass itself gained, where undoing the defect shows a gain. If the Y held all the change, its formal valence would be the charge plus 3. An atom's spin or share is that in its Voronoi cell.", "charges_tried": ["+1", "0", "−1"], "site": "2 of 6", "place_angstrom": [2.59, 9.81, 5.88], "bonds_of_the_La_that_was_there_in_r2scan": "O at 2.30, O at 2.47, O at 2.52, O at 2.52, O at 2.54, O at 2.55, O at 2.77, O at 2.95 Å", "the_host_cells_atoms_by_number_of_bonds_in_r2scan": {"Al": {"4": 21}, "La": {"6": 4, "7": 9, "8": 5, "9": 3}, "O": {"3": 17, "4": 43, "5": 3}}, "structure_before_relaxing_made_from_the_r2scan_host": {"lattice_angstrom": [[11.411, -0.065, 0.473], [-0.072, 11.292, -0.058], [0.481, -0.054, 11.593]], "positions_angstrom": {"Al1": [11.92, 5.52, 1.99], "Al2": [7.65, 8.76, 8.84], "Al3": [3.62, 9.73, 10.02], "Al4": [2.26, 4.85, 5.57], "Al5": [9.8, 1.09, 1.59], "Al6": [4.79, 3.87, 7.69], "Al7": [2.15, 7.43, 3.64], "Al8": [1.24, 0.4, 2.74], "Al9": [10.94, 6.61, 10.83], "Al10": [7.54, 11.59, 9.66], "Al11": [1.24, 2.41, 1.08], "Al12": [5.51, 10.56, 7.52], "Al13": [8.91, 5.59, 6.35], "Al14": [5.72, 2.47, 2.83], "Al15": [5.04, 7.95, 3.65], "Al16": [11.21, 4.38, 7.81], "Al17": [11.03, 9.11, 3.89], "Al18": [5.98, 10.92, 4.45], "Al19": [9.51, 6.64, 3.52], "Al20": [9.07, 0.08, 4.43], "Al21": [2.03, 7.95, 8.75], "La22": [8.03, 2.12, 7.08], "La23": [11.22, 7.58, 7.05], "La24": [10.89, 3.4, 4.6], "La25": [10.33, 2.48, 10.2], "La26": [11.61, 0.79, 6.89], "La27": [4.68, 11.22, 0.88], "La28": [6.4, 4.93, 4.74], "La29": [2.49, 4.85, 9.91], "La30": [4.94, 7.1, 7.62], "La31": [2.52, 1.21, 9.29], "La32": [8.25, 9.52, 1.08], "La33": [7.91, 5.55, 9.33], "La34": [8.18, 4.66, 1.39], "La35": [7.71, 8.44, 5.52], "La36": [4.89, 7.22, 0.02], "La37": [5.85, 3.12, 10.69], "La38": [0.9, 8.65, 0.45], "La39": [3.65, 1.87, 5.25], "La40": [10.57, 10.08, 9.61], "La41": [3.56, 4.71, 2.23], "O42": [9.11, 0.75, 8.87], "O43": [8.82, 0.12, 2.7], "O44": [9.65, 6.81, 5.29], "O45": [10.56, 2.89, 7.22], "O46": [4.68, 3.48, 3.88], "O47": [9.83, 9.89, 4.88], "O48": [9.22, 5.48, -0.69], "O49": [0.68, 5.33, 6.11], "O50": [7.92, 3.22, 9.22], "O51": [4.08, 0.08, 10.56], "O52": [10.43, 5.29, 2.9], "O53": [11.34, 1.49, 2.53], "O54": [7.36, 6.26, 6.75], "O55": [5.52, 7.23, 5.2], "O56": [8.68, 4.12, 5.49], "O57": [3.75, 9.01, 11.64], "O58": [9.81, 11.26, 0.18], "O59": [1.78, 3.25, 4.93], "O60": [10.53, 8.25, 11.41], "O61": [6.6, 7.56, 9.55], "O62": [9.93, 1.41, 5.13], "O63": [9.84, 5.5, 7.81], "O64": [6.07, 9.25, 0.84], "O65": [1.69, 0.32, 4.42], "O66": [11.75, 6.11, 0.35], "O67": [5.41, 0.83, 3.42], "O68": [0.8, 8.3, 4.4], "O69": [10.1, 8.11, 2.78], "O70": [1.58, 6.9, 2.04], "O71": [3.97, 3.02, 9.0], "O72": [4.21, 9.69, 8.34], "O73": [3.37, 7.13, 9.54], "O74": [4.88, 10.88, 5.86], "O75": [2.4, 1.2, 1.7], "O76": [0.5, 7.11, 8.93], "O77": [2.4, 7.83, 7.04], "O78": [4.92, 2.62, 1.3], "O79": [9.18, 8.35, 8.1], "O80": [8.06, 9.93, 10.06], "O81": [2.54, 0.83, 6.97], "O82": [7.84, 6.34, 3.25], "O83": [6.92, 0.94, 11.19], "O84": [3.41, 8.65, 3.8], "O85": [6.45, 0.52, 8.38], "O86": [5.79, 3.03, 6.52], "O87": [11.96, 4.01, 9.31], "O88": [1.6, 2.62, 10.98], "O89": [6.64, 9.19, 7.42], "O90": [9.86, 2.6, 12.53], "O91": [7.56, -0.02, 5.32], "O92": [5.54, 5.1, 8.67], "O93": [6.94, 5.09, 11.51], "O94": [2.67, 5.9, 4.26], "O95": [6.22, 9.33, 3.75], "O96": [4.9, 6.7, 2.41], "O97": [0.39, 9.89, 7.0], "O98": [1.85, 9.47, 9.71], "O99": [3.58, 5.05, -0.03], "O100": [11.72, 0.84, 9.28], "O101": [1.25, 4.02, 1.84], "O102": [11.96, 10.05, 2.72], "O103": [3.56, 4.73, 6.75], "O104": [7.18, 3.36, 3.02], "Y105": [2.59, 9.81, 5.88]}}, "gap_in_hse06_ev": 5.29, "gap_in_r2scan_ev": 4.23, "levels": [{"charges": "+1/0", "above_valence_edge_in_hse06_ev": 1.15, "below_conduction_edge_in_hse06_ev": 4.14, "above_valence_edge_in_r2scan_ev": 0.35, "notes_on_hse06": ["Here a carrier lies mainly on the film's atoms beyond the defect's first neighbours at charge +1, in a trap that the film has anyway or that the defect made."]}, {"charges": "0/−1", "above_valence_edge_in_hse06_ev": 4.94, "below_conduction_edge_in_hse06_ev": 0.35, "above_valence_edge_in_r2scan_ev": 4.11, "notes_on_hse06": ["Here a carrier lies mainly on the film's atoms beyond the defect's first neighbours at charge −1, in a trap that the film has anyway or that the defect made."]}], "states_in_hse06": [{"charge": "+1", "unpaired_electrons": 1, "carriers": "some trapped elsewhere in the film", "lowest_of_the_charges_tried_at_fermi_levels": "below 1.15 eV", "formation_energy_in_r2scan_ev": -0.47, "correction_included_in_hse06_ev": 0.02, "bonds_of_the_added_Y": "O at 2.19, O at 2.36, O at 2.37, O at 2.38, O at 2.40, O at 2.46, O at 2.69 Å", "atoms_with_most_spin": [{"atom": "O64", "spin": 0.92, "from_the_added_atom_angstrom": 6.3, "bonds": "La at 2.39, La at 2.66, La at 2.76 Å"}], "other_minima": [{"uncorrected_energy_over_this_in_hse06_ev": 0.71, "unpaired_electrons": 1, "carriers": "on or beside the defect"}], "unpaired_electrons_tried_in_either_method": [1], "starts": {"HSE06": 3, "r²SCAN": 9}, "largest_force_ev_per_angstrom": 0.023, "relaxed_positions_of_atoms_that_moved_over_0.15_angstrom": {"La27": [4.63, 11.41, 0.87], "La32": [8.58, 9.54, 1.15], "La36": [4.83, 7.08, -0.11], "La38": [1.08, 8.64, 0.45], "O48": [9.15, 5.76, -0.59], "O60": [10.72, 8.39, 11.45], "O64": [6.22, 9.28, 0.81], "O72": [4.36, 9.61, 8.43], "O74": [4.8, 10.73, 5.82], "O77": [2.46, 7.99, 7.01], "O79": [9.26, 8.37, 8.24], "O81": [2.58, 0.67, 6.93], "O84": [3.35, 8.64, 3.96], "O95": [6.13, 9.31, 3.6], "O96": [4.77, 6.8, 2.31]}}, {"charge": "0", "unpaired_electrons": 0, "lowest_of_the_charges_tried_at_fermi_levels": "above 1.15 eV and below 4.94 eV", "formation_energy_in_r2scan_ev": -0.12, "bonds_of_the_added_Y": "O at 2.19, O at 2.35, O at 2.37, O at 2.38, O at 2.40, O at 2.47, O at 2.68 Å", "unpaired_electrons_tried_in_either_method": [0], "starts": {"HSE06": 1, "r²SCAN": 8}, "largest_force_ev_per_angstrom": 0.039, "relaxed_positions_of_atoms_that_moved_over_0.15_angstrom": {"O48": [9.18, 5.63, -0.65], "O72": [4.31, 9.62, 8.44], "O77": [2.42, 8.0, 7.0], "O84": [3.35, 8.64, 3.98]}}, {"charge": "−1", "unpaired_electrons": 1, "carriers": "some trapped elsewhere in the film", "lowest_of_the_charges_tried_at_fermi_levels": "above 4.94 eV", "formation_energy_in_r2scan_ev": 4.0, "correction_included_in_hse06_ev": 0.17, "bonds_of_the_added_Y": "O at 2.18, O at 2.36, O at 2.37, O at 2.37, O at 2.40, O at 2.48, O at 2.66 Å", "atoms_with_most_spin": [{"atom": "La32", "spin": 0.26, "from_the_added_atom_angstrom": 7.5, "bonds": "O at 2.21, O at 2.56, O at 2.56, O at 2.57, O at 2.73, O at 2.93 Å"}, {"atom": "La36", "spin": 0.15, "from_the_added_atom_angstrom": 6.8, "bonds": "O at 2.41, O at 2.42, O at 2.44, O at 2.46, O at 2.65, O at 2.70 Å"}, {"atom": "La34", "spin": 0.11, "from_the_added_atom_angstrom": 8.9, "bonds": "O at 2.27, O at 2.34, O at 2.42, O at 2.50, O at 2.62, O at 2.77 Å"}], "other_minima": [{"uncorrected_energy_over_this_in_hse06_ev": 0.47, "unpaired_electrons": 1}], "unpaired_electrons_tried_in_either_method": [1], "starts": {"HSE06": 2, "r²SCAN": 9}, "largest_force_ev_per_angstrom": 0.029, "relaxed_positions_of_atoms_that_moved_over_0.15_angstrom": {"La36": [5.11, 7.34, 0.11], "O64": [6.04, 9.45, 0.86], "O72": [4.32, 9.62, 8.43], "O73": [3.33, 7.04, 9.41], "O77": [2.4, 8.01, 6.99], "O82": [7.84, 6.32, 3.45], "O84": [3.36, 8.65, 3.99]}}]}